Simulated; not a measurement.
{"formula": "YHfPt", "space_group": "P4/nmm", "property": "orbital make-up of the electronic states", "method": {"name": "r²SCAN, with Löwdin's projections of the states", "program": "our DFT code", "known_error": "In our tests on 61 crystals, our DFT code and VASP agreed within 0.05 eV on a centre and 1 point on a share nine times in ten, but another choice of orbitals often changes a share by 10 to 60% of itself, and typically moves a centre by 0.1 eV, or by 0.3 for an early metal's d and 0.7 for a metal's p."}, "notes": ["Our DFT code projects the states on free atoms' orbitals, made orthogonal by Löwdin's method, and our own script averages over energy, so counts and shares are approximate.", "A shell's centre is the mean energy of the middle 80% of its filled states, over all its element's atoms, and its marks are the means around their 10% and 90% points. Its count includes its share of the bonds, so a formally empty shell has one too.", "Energies are from the Fermi level, and states are counted down to −12 eV, or −17 for Y 4d and Hf 5d. A shell may have gaps between its marks, so its centre is a mean and needn't be a level. Weight in a distant band can pull a mark far out, and the centre too.", "Densities of states are of both spins, and are converged to about 5%, except beside narrow peaks and in dips. Those at the Fermi level are averaged over about 0.1 eV, so beside a steep edge they take in its tail.", "The rest of the states lies in shells that aren't named, such as most elements' outer s, or in no orbital, as between the atoms. Most metals' empty p shells aren't projected on, so their neighbours' counts and shares take in part of that weight.", "The d shell of Y is wide enough to take in part of the neighbours' states, so its weight in the filled states and at the Fermi level can be too high.", "These states are calculated without spin–orbit coupling, which would split Hf 5d and Pt 5d."], "caution": "The crystal's structure or ground state is in some doubt; see the notes after the results.", "structure": {"origin_choice": 2, "cell": {"a": 4.597, "c": 6.754}, "sites": [["Y", "2c", 0.25, 0.25, 0.3723], ["Hf", "2a", 0.75, 0.25, 0], ["Pt", "2c", 0.25, 0.25, 0.793]], "relaxed_in": "r²SCAN", "starting_structure": "a calculated one from the Alexandria database"}, "values": {"filled_shells": {"Y 4d": {"electrons_per_atom": 2.0, "centre_eV": -1.54, "lower_mark_eV": -4.5, "upper_mark_eV": -0.1}, "Hf 5d": {"electrons_per_atom": 3.1, "centre_eV": -2.42, "lower_mark_eV": -4.7, "upper_mark_eV": -0.3}, "Pt 5d": {"electrons_per_atom": 8.8, "centre_eV": -4.02, "lower_mark_eV": -4.6, "upper_mark_eV": -3.3}}, "states_at_the_fermi_level_per_eV_per_atom": 0.95, "mean_states_per_eV_per_atom_in_ranges_from_the_fermi_level": {"−1.5 to 0 eV": 0.73, "−0.3 to 0 eV": 1.22, "0 to 0.3 eV": 0.64, "0 to 1.5 eV": 0.68}, "shares_at_the_fermi_level_percent": {"Y 4d": 44, "Hf 5d": 27, "Pt 5d": 5, "the rest": 24}, "states_at_the_fermi_level_per_eV_per_atom_of_its_element": {"Y 4d": 1.25, "Hf 5d": 0.76, "Pt 5d": 0.15}}, "ground_state": {"method": "r²SCAN", "program": "our DFT code", "energy_above_hull_meV_per_atom": 36, "magnetic_order": "none"}, "notes_on_the_results": {"notes": ["Within 1.5 eV of the Fermi level the density of states, per eV and atom and averaged over about 0.1 eV, is highest (1.69) at +1.30 eV. Within 1.5 eV of the Fermi level it is lowest (0.16) at −1.30 eV.", "The remaining notes are on the crystal's structure and ground state.", "The crystal lies 36 meV per atom above another structure of this formula, one built by analogy with a form of YPtAl, in space group Pnma."]}, "run_times": {"this_property": ["Our DFT code, r²SCAN single point with density of states (6 atoms, 384 k-points, 1,960-point k-mesh for the density of states): 86 s on 4 vCPUs (Intel Xeon)."]}}